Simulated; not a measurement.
{"formula": "HfNH", "space_group": "F-43m", "property": "phonon spectrum", "method": {"name": "harmonic phonons by finite displacements in r²SCAN", "program": "The DFT code for the forces and phonopy 4.13 for the interpolation, with our own scripts for the force constants and sums", "known_error": "In our tests of r²SCAN on insulators without moments, the highest optical frequency at Γ, without any longitudinal shift, was typically 1.3% from the measured one (91 crystals) and the entropy at 298 K 1.2% (62), with nine in ten within about 6 and 4%, but one soft polar mode was 30% too low."}, "notes": ["The force constants are from frozen waves at 8 distinct wavevectors, on a superlattice that is at least 14 Å across.", "The LO–TO splitting is from Born charges and ε∞ found by perturbation theory with r²SCAN.", "The optical frequencies at Γ are without the shift of the longitudinal modes.", "The sums over the modes are given whether or not the crystal survives to each temperature, and leave out anharmonicity and thermal expansion.", "An instability between the calculated wavevectors could be missed, as could a weak one to a uniform strain.", "The Debye temperature is that of a Debye spectrum with the same mean frequency, and can lie far from the usual one, which rests on the sound waves.", "The dispersion's lines are in the reciprocal axes of the conventional cell, and run from Γ up to the wave that doubles the primitive cell. A point with * is interpolated, which is least sure for the lowest branches, and can make a real mode imaginary. At ζ = 0 the longitudinal modes have their shift for that direction.", "The values leave out spin–orbit coupling.", "The remaining notes are on the crystal's structure and ground state.", "The gap in r²SCAN is typically 20 to 30% too narrow, by our tests."], "values": {"has_imaginary_modes": false, "highest_frequency_cm-1": 1281, "optical_frequencies_at_gamma_cm-1": [378, 378, 378, 1192, 1192, 1192], "highest_longitudinal_frequency_at_gamma_cm-1": 1281, "frequencies_at_zone_boundary_cm-1": {"L": [102, 102, 201, 484, 484, 641, 1194, 1194, 1261], "X": [108, 108, 241, 449, 476, 476, 1182, 1182, 1252]}, "dispersion_cm-1": {"(ζ, 0, 0)": {"ζ = 0": [0, 0, 0, 378, 378, 701, 1192, 1192, 1281], "ζ = 1/4*": [42, 42, 100, 392, 392, 693, 1190, 1190, 1281], "ζ = 1/2": [85, 85, 173, 415, 415, 643, 1184, 1184, 1266], "ζ = 3/4*": [105, 105, 220, 453, 453, 530, 1181, 1181, 1252], "ζ = 1": [108, 108, 241, 449, 476, 476, 1182, 1182, 1252]}, "(ζ, ζ, 0)": {"ζ = 0": [0, 0, 0, 378, 378, 701, 1192, 1192, 1281], "ζ = 1/4*": [69, 70, 125, 406, 435, 681, 1192, 1198, 1268], "ζ = 1/2": [99, 134, 183, 433, 494, 611, 1193, 1197, 1250], "ζ = 3/4*": [105, 148, 207, 451, 492, 513, 1187, 1201, 1246], "ζ = 1": [108, 108, 241, 449, 476, 476, 1182, 1182, 1252]}, "(ζ, ζ, ζ)": {"ζ = 0": [0, 0, 0, 378, 378, 701, 1192, 1192, 1281], "ζ = 1/8*": [44, 44, 84, 399, 399, 695, 1194, 1194, 1274], "ζ = 1/4": [79, 79, 148, 440, 440, 678, 1197, 1197, 1263], "ζ = 3/8*": [97, 97, 187, 472, 472, 653, 1196, 1196, 1261], "ζ = 1/2": [102, 102, 201, 484, 484, 641, 1194, 1194, 1261]}}, "density_of_states": {"bin_width_cm-1": 100, "percent_of_modes": [6, 24, 3, 0, 22, 6, 5, 0, 0, 0, 0, 22, 12]}, "mean_frequency_cm-1": 617, "mean_frequency_by_element_cm-1": {"Hf": 143, "N": 520, "H": 1188}, "debye_temperature_of_the_mean_frequency_K": 1183, "widest_gap_cm-1": 480, "branch_groups": [{"branches": 3, "range_cm-1": [0, 241], "kinetic_energy_percent": {"Hf": 98}}, {"branches": 3, "range_cm-1": [378, 701], "kinetic_energy_percent": {"N": 95}}, {"branches": 2, "range_cm-1": [1181, 1202], "kinetic_energy_percent": {"H": 97}}, {"branches": 1, "range_cm-1": [1242, 1281], "kinetic_energy_percent": {"H": 96}}], "zero_point_energy_meV_per_atom": 114.7, "vibrational_free_energy_meV_per_atom": {"50 K": 115, "100 K": 113, "200 K": 105, "298 K": 92, "600 K": 24, "1000 K": -114}, "vibrational_entropy_J_per_K_mol_atoms": {"50 K": 1.3, "100 K": 4.6, "200 K": 10.5, "298 K": 15.5, "600 K": 27.4, "1000 K": 38.4}, "isochoric_heat_capacity_J_per_K_mol_atoms": {"50 K": 3.1, "100 K": 6.5, "200 K": 10.9, "298 K": 14.0, "600 K": 19.9, "1000 K": 22.7}, "isochoric_specific_heat_at_298_K_J_per_g_K": 0.218, "mean_on_site_force_constant_N_per_m": {"Hf": 270, "N": 242, "H": 85}, "rms_displacement_along_one_axis_at_298_K_Å": {"Hf": 0.058, "N": 0.064, "H": 0.126}, "rms_displacement_along_one_axis_at_0_K_Å": {"Hf": 0.028, "N": 0.051, "H": 0.121}}, "structure": {"cell": {"a": 4.956}, "sites": [["Hf", "4a", 0, 0, 0], ["N", "4c", 0.25, 0.25, 0.25], ["H", "4d", 0.75, 0.75, 0.75]], "relaxed_in": "r²SCAN", "starting_structure": "a calculated one from the Open Quantum Materials Database"}, "ground_state": {"method": "r²SCAN", "program": "dft", "energy_above_hull_meV_per_atom": 0, "magnetic_order": "none"}, "notes_on_the_results": {"notes": ["The zone's boundary is listed only where a wave doubles the cell. The softest mode there has 99% of its kinetic energy on Hf, and moves the atoms mostly across the wavevector. Hf moves furthest."]}, "run_times": {"this_property": ["r²SCAN single point, 8 runs: from 7 s (3 atoms, 1,024 k-points) to 55 s (6 atoms, 512 k-points) on 4 vCPUs (Intel Xeon), summing to 4.3 min.", "r²SCAN single point, 16 runs (12 atoms, 256 k-points): 10 to 30 s each on 16 vCPUs, summing to 4.7 min.", "r²SCAN DFPT permittivity and Born charges with their ground state (3 atoms, 8×8×8 k-mesh, further k-points of its own for the field's response): 14 s on 4 vCPUs (Intel Xeon).", "phonopy, phonon spectrum and thermal properties from given force constants (3 atoms): 1 s on 4 vCPUs (AMD EPYC).", "phonopy, phonon density of states from given force constants (3 atoms): 2 s on 4 vCPUs (AMD EPYC).", "phonopy, phonon dispersion from given force constants (3 atoms): 1 s on 4 vCPUs (AMD EPYC).", "Together these used 94 vCPU-minutes."]}}